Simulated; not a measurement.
{"formula": "BaSiN2", "space_group": "Cmce", "property": "electric field gradients and quadrupole couplings", "method": {"name": "r²SCAN", "program": "dft", "known_error": "In our tests on 74 crystals, 83 quadrupole couplings of various elements lay typically 10% from the measured ones, and within 25% four times in five, though small ones can be far off."}, "notes": ["The gradients are for atoms at rest. Vzz is the tensor's principal value of largest size. A coupling is the size of eQVzz/h, for the isotope's tabulated quadrupole moment Q (Stone, IAEA, INDC(NDS)-0833, 2021). A site's number counts its element's sites in the structure's order.", "The remaining notes are on the crystal's structure and ground state.", "The gap in r²SCAN is typically 20 to 30% too narrow, by our tests."], "structure": {"cell": {"a": 5.612, "b": 11.444, "c": 7.595}, "sites": [["Ba", "8f", 0, 0.1638, 0.0638], ["Si", "8f", 0, 0.0487, 0.6402], ["N", "8e", 0.25, 0.4044, 0.25], ["N", "8f", 0, 0.1012, 0.4201]], "relaxed_in": "r²SCAN", "starting_structure": "a measured one from the Crystallography Open Database"}, "values": {"sites": {"Ba": {"Vzz_1e21_V_per_m2": 15.6, "asymmetry": 0.65, "isotope": "137Ba", "quadrupole_coupling_size_MHz": 88.9, "highest_NQR_line_MHz": 47.5}, "Si": {"Vzz_1e21_V_per_m2": 1.75, "asymmetry": 0.11}, "N1": {"Vzz_1e21_V_per_m2": -1.93, "asymmetry": 0.67, "Vzz_axis": "at 87° to its shortest bond (to Si)", "isotope": "14N", "quadrupole_coupling_size_MHz": 0.953, "highest_NQR_line_MHz": 0.874}, "N2": {"Vzz_1e21_V_per_m2": 2.03, "asymmetry": 0.56, "Vzz_axis": "at 38° to its shortest bond (to Si)", "isotope": "14N", "quadrupole_coupling_size_MHz": 1.0, "highest_NQR_line_MHz": 0.892}}}, "ground_state": {"method": "r²SCAN", "program": "dft", "energy_above_hull_meV_per_atom": 0, "magnetic_order": "none"}, "notes_on_the_results": {"notes": ["By Löwdin's projections, N1's p orbital along the axis of Vzz holds 1.56 electrons, and the two across it 1.48 each on average; N2's p orbital along the axis of Vzz holds 1.41 electrons, and the two across it 1.52 each on average. These counts move charge from anions to cations, so they compare only between sites with like neighbours, and to about 0.03 electron. So small an imbalance says little about the gradient."]}, "run_times": {"this_property": ["r²SCAN single point with electric field gradients (16 atoms, 160 k-points): 7 s on 4 vCPUs (AMD EPYC).", "r²SCAN single point (16 atoms, 160 k-points): 9 s on 4 vCPUs (AMD EPYC).", "Together these used 64 vCPU-seconds."]}}